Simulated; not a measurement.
{"formula": "Mg6PdO8", "space_group": "Fm-3m", "property": "barrier to an ion's migration", "of": {"ion": "Mg", "charge": 2, "mechanism": "interstitial", "path": "the easiest"}, "method": {"name": "HSE06 in a supercell, on paths from nudged elastic bands in the learned potential PET-MAD", "program": "The DFT code, with UPET 0.3.1 and ASE 3.30 for the paths", "known_error": "In our tests on 21 barriers of charged defects in insulators, nearly all of them vacancies, HSE06 missed the measured one by 0.16 eV on average and was too low in 17, where r²SCAN missed by 0.13 eV."}, "notes": ["The barrier is the least energy, above the lowest form of one isolated interstitial, at which the hops that were found join into an endless path. The energy to make the interstitial, its binding to other defects, and zero-point motion are left out.", "The supercell has 60 atoms and repeats every 8.4 Å, with the crystal's lattice held. The interstitial is made by adding Mg²⁺, against a uniform background charge, so no polaron goes with it. The lattice is r²SCAN's, and HSE06's own could give another barrier. The potential has no notion of charge, so its own energies may be those of another charge.", "The potential's own figures, the hops' lengths and the size corrections come from structures that the learned potential PET-MAD relaxed and DFT didn't. The potential was trained on r²SCAN, and has no notion of charge.", "Each energy has its own size correction, for the strain between the defect and its periodic copies, which the potential finds in a cell of 240 atoms. By a sum over point charges, the charge's interaction with its copies makes the barrier too high by about 1.6 eV divided by the static permittivity, which wasn't calculated.", "HSE06 samples the supercell's whole zone with one special k-point.", "Fixed settings of the search for hops, unless a run says otherwise: BFGS relaxes the defect's forms to 0.015 eV/Å or for 150 steps, whichever comes first. Each hop is first relaxed halfway along, in up to 5 of the roomiest ways past the atoms in between. Only hops that may bear on a barrier, and a few more, get a band, by one of those ways. Another way gets one only if its middle lies below that band's top, so a lower way can be missed. A band starts with 5 to 9 images between its ends, and has springs of 1 eV/Å² and the improved tangent. FIRE moves it to 0.3 eV/Å or for 25 steps, and then, with its top image climbing and looser limits for the others, to 0.04 eV/Å or for 80 steps. A band that passes a resting place is split there. A top image that hasn't settled is then moved on its own, by BFGS. A hop is given up if its ends relax to other places, if over 0.12 eV/Å is left on its top image, or if an atom jumps over 2.2 Å between images. In a larger cell BFGS relaxes each form and saddle to 0.01 eV/Å or for 110 steps, with a saddle kept from moving along its unstable mode, or along its band if none is found. It counts as lost there if its fastest atom's distance to one of its 4 nearest neighbours changes by over 0.3 Å. Any band still running 120 minutes into the search is stopped, and so is any relaxation at 180 minutes.", "Fixed settings of the denser bands in PET-MAD: up to 12 hops that still have no saddle, and may decide the easiest path or the barrier that was asked for, get such bands from two starts, and keep the lower. Those have 7 to 35 images between their ends, whatever number the run has set, and springs of 5 eV/Å². FIRE moves them whole for up to 250 steps, and only then do their top images climb, by BFGS. They are given up 220 minutes into the search, and in this potential the search's other two limits on time are 180 minutes longer than usual.", "Fixed settings of DFT's correction of a hop: it takes up to 10 quasi-Newton steps, which start from the potential's force constants and move no atom over 0.2 Å. They end once the next is predicted to change the energy by under 0.02 eV, or 0.06 after the last that is allowed, and that change is added. A saddle whose first forces reach 0.15 eV/Å (rms) is also tested by a step off it, if any step is left. HSE06 takes its own such steps after the semilocal functional's, from that one's geometry and force constants wherever it has settled the cell.", "The remaining notes are on the crystal's structure and ground state.", "In our tests on compounds of Rh, Ir, Pd, Pt or Au with oxygen or a halogen, the gap in r²SCAN was typically 30 to 50% narrower than HSE06's, which may itself be too wide."], "values": {"barrier_eV": 2.31, "path_crosses_the_crystal": "in all three directions", "hops_calculated_in_DFT": [{"between": "two like interstitial sites", "atoms_move_in_step": false, "atoms_move_by_Å": [2.98, 2.98], "saddle_above_the_lowest_form_eV": 2.31}], "neighbours_of_the_ion_that_moves_fastest_at_the_saddle": {"at_the_limiting_saddle": "3 O at 1.83 to 2.07 Å, 1 more O at 2.45 Å and 4 Mg at 2.56 to 2.99 Å", "nearest_other_atom_there": "O at 2.87 Å", "nearest_O_there_had_they_not_moved": "1.66 to 2.17 Å"}, "size_correction_in_the_barrier_eV": -0.22, "by_the_learned_potential_alone": {"barrier_eV": 2.41, "energies_along_the_limiting_hop_without_size_correction_eV": [0.0, 1.4, 2.62, 2.26, 1.54, 1.33, 1.66, 2.34, 2.63, 1.36, 0.0]}}, "structure": {"cell": {"a": 8.429}, "sites": [["Mg", "24d", 0, 0.25, 0.25], ["Pd", "4a", 0, 0, 0], ["O", "8c", 0.25, 0.25, 0.25], ["O", "24e", 0.2377, 0, 0]], "relaxed_in": "r²SCAN", "starting_structure": "a guess, made by putting other elements into another crystal's structure, and relaxing or resizing it with learned potentials"}, "ground_state": {"method": "r²SCAN", "program": "dft", "energy_above_hull_meV_per_atom": 0, "magnetic_order": "none"}, "notes_on_the_results": {"notes": ["As the potential relaxes it, without DFT, the interstitial is at (0.00, 0.00, 0.50), with 6 O at 2.09 Å and 12 Mg at 3.05 Å.", "In the potential, and before any correction for the cell's size, the limiting hop has a resting place on the way, 1.29 eV below the saddle.", "For comparison, r²SCAN by the DFT code puts the limiting saddle 2.39 eV above the same form of the interstitial, with the same correction for the cell's size, where HSE06 has 2.31.", "On the interstitial as r²SCAN had relaxed it, HSE06 found forces of 0.22 eV/Å (rms), and took 1 step, which moved atoms by up to 0.02 Å. On the saddle as r²SCAN had relaxed it, HSE06 found forces of 0.22 eV/Å (rms), and took 1 step, which moved atoms by up to 0.04 Å.", "In the supercell the potential has 2.63 eV for the saddle that limits its own easiest path, and on the same structures, with no atom moved, a second potential, PET-OMat, has 2.61 eV.", "The search follows a limited number of forms and hops, and can miss a lower path. Of 2 candidate hops, 1 was followed to a saddle. The search dropped 1 of the 2 beforehand, for lying over about 5 eV halfway or for sliding to another resting place."]}, "run_times": {"this_property": ["HSE06 single point, 6 runs: from 9 s (15 atoms, 4×4×4 k-mesh) to 23 s (61 atoms, 1 k-point, charged cell) on 16 vCPUs (AMD EPYC), summing to 1.9 min.", "r²SCAN single point, 11 runs: from 5 s (15 atoms, 4×4×4 k-mesh) to 16 s (61 atoms, 1 k-point, charged cell) on 4 vCPUs (AMD EPYC), summing to 2.0 min.", "The learned potential PET-MAD, relaxations and nudged elastic bands for an interstitial's hops, then single points of the smaller cell in PET-OMat (61 atoms, at least 1 path, minima and saddles relaxed again with 241 atoms): 7.6 min on 16 vCPUs (AMD EPYC).", "The learned potential PET-MAD, finite-difference Hessian to precondition DFT's steps, 2 runs (61 atoms): 41 to 52 s each on 4 vCPUs (Intel Xeon).", "Together these used 2.8 vCPU-hours."]}}